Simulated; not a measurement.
{"formula": "Pt3V2S8", "space_group": "Pbam", "property": "spin–orbit splittings at the band edges", "method": {"name": "r²SCAN with spin–orbit coupling", "program": "dft", "known_error": "In our tests on 11 semiconductors with no atom heavier than tellurium, r²SCAN's split-off energies were typically 5% under the measured ones (in Carrier and Wei, arXiv:cond-mat/0403409), while its gaps are usually too narrow, and its spin splittings have had only one test against measurement (Sakano et al., arXiv:1205.3005)."}, "notes": ["The bands, and so the gap, were made self-consistent with spin–orbit coupling, with no atom moved.", "The crystal has an inversion, which with time reversal keeps every level twofold, so no band's spins are split.", "Coordinates of k are in the reciprocal axes of the conventional cell."], "caution": "The crystal's structure or ground state is in some doubt; see the notes after the results.", "structure": {"cell": {"a": 10.292, "b": 14.273, "c": 3.407}, "sites": [["Pt", "2a", 0, 0, 0], ["Pt", "4g", 0.1333, 0.2739, 0], ["V", "4h", 0.2033, 0.8736, 0.5], ["S", "4g", 0.0412, 0.8413, 0], ["S", "4g", 0.2252, 0.9925, 0], ["S", "4h", 0.0691, 0.3757, 0.5], ["S", "4h", 0.2383, 0.7112, 0.5]], "relaxed_in": "r²SCAN", "starting_structure": "a guess, made by putting other elements into another crystal's structure, and relaxing or resizing it with learned potentials"}, "values": {"r²SCAN_gap_without_the_coupling_eV": 0.31, "r²SCAN_gap_with_the_coupling_eV": 0.29, "valence_top_at": "Γ", "conduction_bottom_at": "zone-boundary point k = (0, 0, 0.5)", "valence_spin_splitting_meV": 0, "valence_spin_splitting_coefficient_α_eV_Å": 0, "conduction_spin_splitting_meV": 0, "conduction_spin_splitting_coefficient_α_eV_Å": 0}, "ground_state": {"method": "r²SCAN", "program": "dft", "energy_above_hull_meV_per_atom": 50, "magnetic_order": "none"}, "notes_on_the_results": {"notes": ["Without the coupling, neither edge is a threefold level that lies clear of the other bands, so no split-off energy is given.", "The remaining notes are on the crystal's structure and ground state.", "In r²SCAN, a gap as narrow as this crystal's is often half the real one, or less."]}, "run_times": {"this_property": ["r²SCAN+SOC single point with band energies (26 atoms, 32 k-points, with a search for the band edges over many further k-points): 35 s on 16 vCPUs (AMD EPYC)."]}}